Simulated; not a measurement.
{"formula": "Ca2Pd3Sn", "space_group": "R-3m", "property": "plasma frequency and Fermi velocity", "method": {"name": "r²SCAN", "program": "The DFT code and BoltzTraP2 26.3.1", "known_error": "In our tests on 28 metals, its plasma frequencies missed the measured ones by 13% in the median and were mostly too high, most of all in the magnets Fe and FeSn, at 1.7 and 2.6 times the measured."}, "notes": ["BoltzTraP2 interpolated the bands from 1313 irreducible k-points. The sums over the Fermi surface are at 300 K, without spin–orbit coupling. The plasma frequency is Drude's, unscreened. All electrons are taken to have one mean free path λ, which isn't calculated. Correlations that make electrons heavier are left out."], "structure": {"cell": {"a": 5.725, "c": 12.854}, "sites": [["Ca", "6c", 0, 0, 0.3725], ["Pd", "9d", 0.5, 0, 0.5], ["Sn", "3a", 0, 0, 0]], "relaxed_in": "r²SCAN", "starting_structure": "a calculated one from the Open Quantum Materials Database"}, "values": {"plasma_frequency_eV": 4.02, "rms_fermi_velocity_1e5_m_per_s": 7.08, "resistivity_times_mean_free_path_1e-16_ohm_m2": 22.9, "lowest_plasma_frequency_eV": 3.4, "highest_plasma_frequency_eV": 5.04, "resistivity_times_mean_free_path_along_best_axis_1e-16_ohm_m2": 15.8, "resistivity_times_mean_free_path_along_worst_axis_1e-16_ohm_m2": 29.5}, "ground_state": {"method": "r²SCAN", "program": "dft", "energy_above_hull_meV_per_atom": 0, "magnetic_order": "none"}, "notes_on_the_results": {"notes": ["The plasma frequency is 3.40 eV in the ab plane and 5.04 along c, with a root mean square of 4.02. On their own k-mesh, these sums have 0.25 states per eV and atom at the Fermi level.", "The resistivity times λ is 29.5 × 10⁻¹⁶ Ω m² in the ab plane and 15.8 along c, with a harmonic mean of 22.9."]}, "run_times": {"this_property": ["r²SCAN single point with band energies, 2 runs (6 atoms, 432 k-points): 17 s (bands at 77 k-points) and 17 s (bands at 189 k-points) on 4 vCPUs (AMD EPYC).", "r²SCAN single point with band energies, 5 runs (6 atoms, 432 k-points): from 12 s (bands at 320 k-points) to 22 s (bands at 1,313 k-points) on 16 vCPUs (AMD EPYC), summing to 81 s.", "BoltzTraP2, band interpolation and Boltzmann transport, 4 runs (6 atoms, 4 bands): from 8 s (77 irreducible k-points) to 13 s (1,313 irreducible k-points) on 4 vCPUs (Intel Xeon), summing to 37 s.", "Together these used 26 vCPU-minutes."]}}